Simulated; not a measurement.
{"formula": "CsMgH3", "space_group": "Pmmn", "property": "refractive index and optical absorption", "method": {"name": "r²SCAN by independent particles, moved to HSE06's gap, without excitons, local fields, phonons or spin–orbit coupling", "program": "dft", "known_error": "In our tests on 54 crystals with direct gaps over 1.2 eV, it missed the refractive index measured below the gap by 3% on average, while Abbe numbers were about a quarter too high, and absorption near the edge was often only half the measured."}, "notes": ["The onsets share the error of HSE06's gap. In our tests on 150 semiconductors to which it gave 1 to 4 eV, HSE06 missed the measured gap by 0.3 eV on average, and was up to about 1 eV too narrow in ionic ones.", "Coordinates of k are in the reciprocal axes of the conventional cell.", "The remaining notes are on the crystal's structure and ground state.", "The gap in r²SCAN is typically 20 to 30% too narrow, by our tests."], "structure": {"origin_choice": 2, "cell": {"a": 6.112, "b": 9.944, "c": 8.55}, "sites": [["Cs", "2a", 0.25, 0.25, 0.1802], ["Cs", "4e", 0.25, 0.0261, 0.662], ["Mg", "2b", 0.25, 0.75, 0.3629], ["Mg", "4e", 0.25, 0.6103, 0.0723], ["H", "2b", 0.25, 0.75, 0.9053], ["H", "4c", 0, 0, 0], ["H", "4e", 0.25, 0.5522, 0.2915], ["H", "4f", 0.5161, 0.25, 0.4971], ["H", "4f", 0.5497, 0.25, 0.8342]], "relaxed_in": "r²SCAN", "starting_structure": "a measured one, of the deuterated compound, from the Crystallography Open Database"}, "values": {"refractive_index_at_long_wavelengths": 1.78, "electronic_permittivity": 3.17, "refractive_index_at_589_nm": 1.83, "refractive_index_at_589_nm_by_polarisation": {"along a": 1.82, "along b": 1.84, "along c": 1.82}, "birefringence_at_long_wavelengths": 0.015, "birefringence_at_589_nm": 0.017, "abbe_number": 24, "onset_of_direct_absorption_at_1_per_μm_eV": 4.59, "onset_above_band_gap_eV": 0.64, "onset_of_direct_absorption_at_10_per_μm_eV": 5.24, "direct_absorption_at_589_nm_per_μm": 0, "efficiency_of_an_ideal_solar_cell_0.5_μm_thick_by_direct_absorption_percent": 0.0}, "ground_state": {"method": "r²SCAN", "program": "dft", "energy_above_hull_meV_per_atom": 0, "magnetic_order": "none"}, "notes_on_the_results": {"notes": ["Every transition is moved up by 0.43 eV, which makes the least direct gap 4.02 eV, as in HSE06. The band gap in HSE06 is 3.94 eV, and without phonons nothing is absorbed between the two.", "The transition across r²SCAN's least direct gap, at the zone-boundary point k = (0, 0, 0.5), is forbidden or nearly so: its Kane energy 2|p|²/m is under 0.01 eV. The first transition at that point whose mean Kane energy is 1 eV or more lies 1.37 eV higher.", "Direct absorption that is under 1 per μm, but can still matter in a thick piece, begins at the least direct gap of 4.02 eV.", "Some polarisation reaches 1 per μm at 4.54 eV, and at 4.95 eV all of them do, a spread of 0.41 eV. By axis, it is first reached at 4.54 eV along a, 4.55 eV along b and 4.95 eV along c.", "Up to 11 eV, the mean ε₂, smoothed, has a peak of 6.5 at 6.3 eV."]}, "run_times": {"this_property": ["HSE06 single point with band energies (30 atoms, 12 k-points, bands at 7 k-points): 35 s on 16 vCPUs (AMD EPYC).", "r²SCAN single point with independent-particle optics, 2 runs (30 atoms, 36 k-points): 30 s (1 k-point for the optics, 57 empty bands) and 7.8 min (104 empty bands) on 4 vCPUs (AMD EPYC).", "Together these used 43 vCPU-minutes."]}}